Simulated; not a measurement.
{"formula": "LaYNb", "space_group": "P4/nmm", "property": "electric field gradients and quadrupole couplings", "method": {"name": "r²SCAN", "program": "dft", "known_error": "These runs use the DFT code's usual PAW data, as the ground state did."}, "notes": ["The gradients are for atoms at rest. Vzz is the tensor's principal value of largest size. A coupling is the size of eQVzz/h, for the isotope's tabulated quadrupole moment Q (Stone, IAEA, INDC(NDS)-0833, 2021).", "The gradients are those of the magnetic state, whose order, uneven filling of the orbitals or slight distortion can give a site a gradient or an asymmetry that the structure's symmetry forbids. Where it makes a site's atoms differ, the largest is given. An NQR line leaves out the hyperfine field of that order, which would split it.", "The remaining notes are on the crystal's structure and ground state.", "r²SCAN can give a metal moments that are too large, or that the real one lacks, and can choose the wrong order."], "caution": "Some of these results are doubtful; see the notes after them.", "structure": {"origin_choice": 2, "cell": {"a": 3.586, "c": 13.561}, "sites": [["La", "2c", 0.25, 0.25, 0.1014], ["Y", "2c", 0.25, 0.25, 0.6947], ["Nb", "2c", 0.25, 0.25, 0.4575]], "relaxed_in": "r²SCAN", "starting_structure": "a calculated one from the Alexandria database"}, "values": {"sites": {"La": {"Vzz_1e21_V_per_m2": -4.64, "asymmetry": 0.0, "isotope": "139La", "quadrupole_coupling_size_MHz": 23.1, "highest_NQR_line_MHz": 4.96}, "Y": {"Vzz_1e21_V_per_m2": -2.74, "asymmetry": 0.0}, "Nb": {"Vzz_1e21_V_per_m2": 9.27, "asymmetry": 0.0, "Vzz_axis": "along c", "isotope": "93Nb", "quadrupole_coupling_size_MHz": 71.7, "highest_NQR_line_MHz": 12.0}}}, "ground_state": {"method": "r²SCAN", "program": "dft", "energy_above_hull_meV_per_atom": null, "magnetic_order": "ferromagnetic", "kind_of_order_is_decided_in_this_method": false}, "notes_on_the_results": {"notes": ["At La and Y, a coarser mesh of k-points may change the gradient by up to a quarter, or by 0.04 × 10²¹ V/m² where it is small.", "The remaining notes are on the crystal's structure and ground state.", "The magnetic order is undecided, since the lowest states are too close to rank with confidence.", "We don't give the energy above the hull, which is in doubt."]}, "run_times": {"this_property": ["r²SCAN single point with electric field gradients (6 atoms, 2,312 k-points, spin-polarised): 3.2 min on 4 vCPUs (Intel Xeon).", "r²SCAN single point with electric field gradients on a coarser k-mesh as a check (6 atoms, 1,176 k-points, spin-polarised): 1.9 min on 4 vCPUs (Intel Xeon).", "Together these used 21 vCPU-minutes."]}}